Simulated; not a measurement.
{"formula": "Tl3Sc3HfTe8", "space_group": "R-3m", "property": "Bader charges", "method": {"name": "r²SCAN+rVV10, with Bader's analysis of the density", "program": "our DFT code", "known_error": "In our tests on over 100 crystals, our DFT code's and VASP's mean charges of an element differed by 0.01 e in the median, and by about 0.3 e at most, in perchlorates, where our DFT code's match a calculation with all the electrons."}, "notes": ["A Bader charge is not an oxidation state: in a salt it's usually smaller, and in an alloy it also counts how the atoms share the space.", "Our own script averages the atoms' charges, and gives any maximum of the density on a bond between two like atoms of a non-metal or metalloid to those atoms.", "The values leave out spin–orbit coupling.", "The remaining notes are on the crystal's structure and ground state.", "With spin–orbit coupling a gap in r²SCAN+rVV10 is usually too narrow, so it needn't be nearer the real one than the gap without."], "caution": "The crystal's structure or ground state is in some doubt; see the notes after the results.", "structure": {"cell": {"a": 8.326, "c": 24.345}, "sites": [["Tl", "9d", 0.5, 0, 0.5], ["Sc", "9e", 0.5, 0, 0], ["Hf", "3a", 0, 0, 0], ["Te", "6c", 0, 0, 0.2651], ["Te", "18h", 0.1658, 0.8342, 0.0685]], "relaxed_in": "r²SCAN+rVV10", "starting_structure": "a calculated one from the Alexandria database"}, "values": {"mean_charges_e": {"Tl": 0.51, "Sc": 1.69, "Hf": 1.88, "Te": -1.06}, "mean_basin_volumes_Å3": {"Tl": 31.5, "Sc": 11.9, "Hf": 15.2, "Te": 42.0}}, "ground_state": {"method": "r²SCAN+rVV10", "program": "our DFT code", "energy_above_hull_meV_per_atom": 11, "magnetic_order": "none"}, "notes_on_the_results": {"notes": ["The remaining notes are on the crystal's structure and ground state.", "In r²SCAN+rVV10, a gap as narrow as this crystal's is often half the real one, or less."]}, "run_times": {"this_property": ["Our DFT code, r²SCAN+rVV10 single point with Bader charges (15 atoms, 108 k-points): 66 s on 4 vCPUs (Intel Xeon)."]}}